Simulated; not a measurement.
{"formula": "Fe3Ga", "space_group": "Fm-3m", "property": "the elastic constants, and the bulk, shear and Young's moduli", "method": {"name": "small strains, starting from the crystal as relaxed in LAK", "program": "VASP 6.6.1", "run_in": "LAK", "as_run": ["VASP strained the relaxed crystal, in LAK."], "in_general": "The cell is strained slightly along each independent direction, its atoms are relaxed, and the elastic constants are read from the stresses, in the ground state's own method and magnetic order. The moduli are Hill's means for a dense polycrystal at 0 K. They say how a perfect crystal gives at first, and nothing of when it yields or breaks. Our DFT code, VASP or ABINIT gives the forces and stresses, and our own scripts fit the constants to them. Outside our DFT code they also relax the atoms, and they correct VASP's stress for its cutoff.", "caveats": ["Fe–Ga crystals of this composition are usually body-centred cubic, and only partly ordered. This is their fully ordered form, in Fm-3m, with the same cubic axes."]}, "notes": ["VASP strained the relaxed crystal, in LAK."], "caution": "Some of these results are doubtful; see the notes after them.", "structure": {"cell": {"a": 5.942}, "sites": [["Fe", "4a", 0, 0, 0], ["Fe", "8c", 0.25, 0.25, 0.25], ["Ga", "4b", 0.5, 0.5, 0.5]], "relaxed_in": "LAK", "starting_structure": "a calculated one from the Materials Project"}, "values": {"bulk_modulus_in_GPa": null, "shear_modulus_in_GPa": null, "Young's_modulus_in_GPa": null}, "notes_on_the_results": {"notes": ["Stiffness: no reliable result. A strained cell lies 2.7 meV per atom lower than it would if its stress were linear in the strain, so the stresses give no reliable elastic constants. That can happen where a strain lets an open shell's orbitals or spins settle into another state, or where the crystal is near an instability.", "A linear fit to the stresses all the same gives, in GPa, C₁₁ = 84.5, C₁₂ = 147, C₄₄ = 73.4 (atoms relaxed under strains of about 2%). By those the crystal would be mechanically unstable. These numbers may be far off, and don't count as results."]}, "run_times": {"this_calculation": ["The learned potential PET-OMat, finite-difference Hessian to precondition DFT's relaxation, 3 runs (4 atoms): 1 to 8 s each on 4 vCPUs (Intel Xeon), summing to 17 s.", "VASP, LAK relaxation in a fixed cell for the elastic constants, 2 runs (4 atoms, 18×18×18 k-mesh, spin-polarised, 3 steps): 37 to 44 min each on 32 vCPUs (Intel Xeon).", "VASP, LAK relaxation in a fixed cell for the elastic constants (4 atoms, 18×18×18 k-mesh, spin-polarised, 1 step): 6.6 min on 16 vCPUs (Intel Xeon).", "Together these used 45 vCPU-hours."]}}